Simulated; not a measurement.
{"formula": "ScCu2Si2", "space_group": "I4/mmm", "property": "plasma frequency and Fermi velocity", "method": {"name": "r²SCAN", "program": "The DFT code and BoltzTraP2 26.3.1", "known_error": "In our tests on 28 metals, its plasma frequencies missed the measured ones by 13% in the median and were mostly too high, most of all in the magnets Fe and FeSn, at 1.7 and 2.6 times the measured."}, "notes": ["BoltzTraP2 interpolated the bands from 264 irreducible k-points. The sums over the Fermi surface are at 300 K, without spin–orbit coupling. The plasma frequency is Drude's, unscreened. All electrons are taken to have one mean free path λ, which isn't calculated. Correlations that make electrons heavier are left out."], "structure": {"cell": {"a": 3.802, "c": 10.028}, "sites": [["Sc", "2a", 0, 0, 0], ["Cu", "4d", 0, 0.5, 0.25], ["Si", "4e", 0, 0, 0.3864]], "relaxed_in": "r²SCAN", "starting_structure": "a calculated one from the Materials Project"}, "values": {"plasma_frequency_eV": 4.55, "rms_fermi_velocity_1e5_m_per_s": 7.56, "resistivity_times_mean_free_path_1e-16_ohm_m2": 18.5, "lowest_plasma_frequency_eV": 4.17, "highest_plasma_frequency_eV": 4.72, "resistivity_times_mean_free_path_along_best_axis_1e-16_ohm_m2": 18.4, "resistivity_times_mean_free_path_along_worst_axis_1e-16_ohm_m2": 18.7}, "ground_state": {"method": "r²SCAN", "program": "dft", "energy_above_hull_meV_per_atom": 0, "magnetic_order": "none"}, "notes_on_the_results": {"notes": ["The plasma frequency is 4.72 eV in the ab plane and 4.17 along c, with a root mean square of 4.55.", "The resistivity times λ is 18.4 × 10⁻¹⁶ Ω m² in the ab plane and 18.7 along c, with a harmonic mean of 18.5."]}, "run_times": {"this_property": ["r²SCAN single point with band energies, 3 runs (5 atoms, 600 k-points): from 5 s (bands at 100 k-points) to 6 s (bands at 320 k-points) on 4 vCPUs (AMD EPYC), summing to 16 s.", "BoltzTraP2, band interpolation and Boltzmann transport, 2 runs (5 atoms, 2 bands): 4 s (100 irreducible k-points) and 4 s (264 irreducible k-points) on 4 vCPUs (AMD EPYC).", "Together these used 96 vCPU-seconds."]}}